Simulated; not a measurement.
{"formula": "Sc2Pd3Cu2", "space_group": "C2/m", "property": "plasma frequency and Fermi velocity", "method": {"name": "r²SCAN", "program": "The DFT code and BoltzTraP2 26.3.1", "known_error": "In our tests on 28 metals, its plasma frequencies missed the measured ones by 13% in the median and were mostly too high, most of all in the magnets Fe and FeSn, at 1.7 and 2.6 times the measured."}, "notes": ["BoltzTraP2 interpolated the bands from 1411 irreducible k-points. The sums over the Fermi surface are at 300 K, without spin–orbit coupling. The plasma frequency is Drude's, unscreened. All electrons are taken to have one mean free path λ, which isn't calculated. Correlations that make electrons heavier are left out."], "structure": {"cell": {"a": 9.005, "b": 3.957, "c": 6.075, "beta": 94.55}, "sites": [["Sc", "4i", 0.4122, 0, 0.2665], ["Pd", "2a", 0, 0, 0], ["Pd", "4i", 0.2908, 0, 0.8296], ["Cu", "4i", 0.1297, 0, 0.4225]], "relaxed_in": "r²SCAN", "starting_structure": "a calculated one from the Alexandria database"}, "values": {"plasma_frequency_eV": 3.86, "rms_fermi_velocity_1e5_m_per_s": 4.29, "resistivity_times_mean_free_path_1e-16_ohm_m2": 15.2, "lowest_plasma_frequency_eV": 3.45, "highest_plasma_frequency_eV": 4.17, "resistivity_times_mean_free_path_along_best_axis_1e-16_ohm_m2": 13.1, "resistivity_times_mean_free_path_along_worst_axis_1e-16_ohm_m2": 18.5}, "ground_state": {"method": "r²SCAN", "program": "dft", "energy_above_hull_meV_per_atom": 72, "magnetic_order": "none"}, "notes_on_the_results": {"notes": ["The plasma frequency is 4.17 eV at 4° from [101], 3.92 along b and 3.45 at 26° from [10−1], with a root mean square of 3.86. On their own k-mesh, these sums have 0.48 states per eV and atom at the Fermi level.", "The resistivity times λ is 13.1 × 10⁻¹⁶ Ω m² at 2° from [101], 15.1 along b and 18.5 at 20° from [10−1], with a harmonic mean of 15.2."]}, "run_times": {"this_property": ["r²SCAN single point with band energies, 6 runs (7 atoms, 480 k-points): from 8 s (bands at 208 k-points) to 13 s (bands at 320 k-points) on 16 vCPUs, summing to 60 s.", "BoltzTraP2, band interpolation and Boltzmann transport, 3 runs (7 atoms, 4 bands): from 5 s (208 irreducible k-points) to 13 s (1,411 irreducible k-points) on 4 vCPUs (AMD EPYC), summing to 23 s.", "Together these used 18 vCPU-minutes."]}}